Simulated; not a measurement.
{"film": "amorphous In–Ga–Zn oxide (In:Ga:Zn = 4:2:3)", "defect": "one added H", "method": "Plane-wave PAW DFT in VASP 6.6.1, with the potentials In_d, Ga_d_GW, Zn, O and H, at 450 eV, in a periodic amorphous cell of about 72 metal atoms, made self-consistent at the one k-point (¼, ¼, ¼). Each run begins with a rough one in PBEsol, which in a charged cell gives a BRMIX warning, as it starts from neutral atoms. Every run is a single point at a structure that r²SCAN relaxed in our DFT code, in a cell that a learned potential had quenched. A defect's structure is a minimum from a search about one site. It needn't be the lowest there, nor its charge the stable one. The cell has one defect for about 100 O, and a uniform background cancels any charge. Its O are matched to the perfect film's by the least movement, which also names any vacant site, and a distance from the defect is from the nearest of that site and its H. r²SCAN and LAK are meta-GGAs, and HSE06 is a screened hybrid. A shift is a core electron's binding energy, as XPS sees it, less its element's mean in the perfect cell. An initial-state shift has no hole, and is that of the depth of r²SCAN's 1s level, for the metals too. A shift with the hole comes from the cost in total energy of taking an electron from one atom's O 1s, In 3d, Ga 2p or Zn 2p shell and out of the cell, while the valence electrons relax, without spin, and the atoms and the other core electrons are held. That cost less the 1s level's depth is set against its mean over eight O, or two atoms of that metal, drawn at random from the perfect cell, and the difference is added to the initial-state shift. A defect's cell is aligned with the perfect one on the levels of the half of the atoms that lie furthest from the defect. The atoms described are any hydroxyl's O, the nearest metal to any H on metal and, where electrons are trapped, the nearby metal or pair of metals whose spheres gain most s electrons in r²SCAN. Beside an H, those must also match the metals that hold the electrons in our DFT code. If that leaves no O or no metal, the most changed one is added, which is that within 4 Å whose 1s level the defect moves most, up or down. In, Ga and Zn count as bonded to O within 2.65, 2.35 and 2.5 Å, and to H within 2.45, 2.2 and 2.25, and H to O within 1.3.", "film's_making": "The film is modelled by 6 cubic, periodic and stoichiometric cells of 168 atoms, with no surface and no hydrogen of their own. A learned potential cooled each from a melt, at 10 K/ps from 1,900 to 700 K, at no pressure. 2 more of this film's cells were dropped for beginning to crystallise. r²SCAN relaxed the cells to zero pressure, though a cube keeps a shear stress of about 1 GPa, and aged them: it put a vacancy (neutral, and +2) or a proton at each O, or a hydride beside each metal atom, relaxed, undid that and relaxed again, and kept any form that was over 0.04 eV lower with no O–O or metal–metal bond. A wider search can still find lower ones. A sputtered or ALD film isn't made so, and its structure may differ.", "known_errors": "An initial-state shift can have the wrong sign beside a defect: in our first 450 or so defects, r²SCAN's hole added 0.4 to 1.0 eV at a hydroxyl, and took 0.3 to 1.0 eV from a metal with trapped electrons, 0.2 ± 0.1 from a hydride's metal and 0.1 ± 0.2 from an O beside a vacancy. Beside a charged defect that was alone, with no free carriers, the shifts would be roughly 0.2 eV higher for each positive charge and lower for each negative one, which can be 100% of them, and that isn't added. The few drawn atoms leave the zero of the shifts with a hole unsure by about 0.04 eV, or 8% of a shift of 0.5 eV. In five defects' cells, a cutoff of 600 eV or four k-points moved r²SCAN's shifts by at most 0.01 eV, or 2% of their mean size. Between gases, such shifts were within about 5% of those of PySCF with all electrons, though each metal had only two or three gases. No larger cell was tried, and no second code has repeated a film.", "lab_check": "Against hydroxyls' measured O 1s shifts in eight crystalline hydroxides and oxyhydroxides, r²SCAN's were 14% (0.16 eV) off on average, mostly too small, which passes our bar of 25%. LAK's and HSE06's were 12% off. In amorphous InGaZnO₄, ZnGa₂O₄ and ZnAl₂O₄, seven separations of O 1s from a metal's line, less the same in that metal's own oxide, were 92% (0.23 eV) off in r²SCAN, which misses that bar, though the sources themselves scatter by 0.1 to 0.3 eV. The shifts of metal–metal bonds in GaSe and InSe had the right sign and were 33% too small, but are too few for a test. No shift at a vacancy or a hydride was checked.", "series": "XPS shifts: added H atoms in amorphous In–Ga–Zn oxide (In:Ga:Zn = 4:2:3)", "cell": {"name": "cell 2, site 107", "atoms_with_no_defect": "In32 Ga16 Zn24 O96", "side_Å": 12.93, "film's_density_g/cm³": 6.04}, "charge": "+1", "hydrogen_is": "a hydroxyl", "atoms_within_4_Å_of_the_defect_or_described_below,_by_their_numbers_in_this_cell,_xyz_in_Å": "H 168: 0.00 0.00 0.00; O 99: -0.61 0.35 -0.74; O 119: 1.00 -0.56 0.98; Zn 51: -2.12 0.87 0.36; In 31: 0.17 -0.88 -2.27; Ga 47: 2.41 0.45 0.39; Zn 71: -0.24 -0.95 2.49; O 131: 1.55 2.27 0.44; O 89: 2.46 0.25 -1.49; O 101: -1.18 2.63 0.76; O 127: 0.34 -2.72 -1.31; In 4: 1.53 -2.59 0.43; In 9: 0.00 2.94 -1.02; O 107: -2.01 0.14 2.38; O 75: -0.44 -2.74 1.68; O 147: -2.37 -2.43 -0.89; Zn 63: 0.45 3.01 2.04; O 157: 3.40 -1.41 0.13; O 87: -1.53 2.39 -2.38; O 114: 0.48 0.62 -3.63; O 118: -3.81 -0.21 0.26", "about_this_form": ["The film doesn't go back once this defect is undone, so its changes include a lasting rearrangement."], "atoms": [{"line": "O 1s of atom 99", "is": "a hydroxyl's O", "neighbours_(and_how_many_O_each_metal_has)": "Zn at 1.94 Å (5 O), In at 2.11 Å (5 O); H at 1.017 Å", "from_the_defect_Å": 1.02, "in_the_perfect_film": "Ga at 1.84 Å (4 O), Zn at 1.87 Å (4 O), In at 2.09 Å (6 O)", "moved_from_there_Å": 0.92, "initial-state_shift_in_r²SCAN_eV": 0.1, "of_which_the_change_from_the_perfect_film_eV": 0.61, "shift_with_the_hole_eV": {"r²SCAN": 0.64, "LAK": 0.76, "HSE06": 0.62}}, {"line": "Zn 2p of atom 51", "is": "the most changed metal within 4 Å", "neighbours": "O at 1.94, 2.02, 2.03, 2.15 and 2.31 Å; nearest metal In at 2.94 Å", "from_the_defect_Å": 2.32, "in_the_perfect_film": "O at 1.87, 1.97, 2.03 and 2.05 Å; nearest metal Zn at 2.76 Å", "moved_from_there_Å": 1.21, "initial-state_shift_in_r²SCAN_eV": 0.35, "of_which_the_change_from_the_perfect_film_eV": 0.27, "shift_with_the_hole_eV": {"r²SCAN": 0.42, "LAK": 0.46, "HSE06": 0.43}}], "other_atoms_within_4_Å": {"columns": "the atom (and its neighbours), its distance from the defect in Å, its initial-state shift in r²SCAN, and the change in that from the perfect film, in eV", "rows": ["O 119 (InGaZn, was InGaZn2) 1.51 -0.43 -0.32", "In 31 (5 O, was 6 O) 2.44 -0.30 0.15", "Ga 47 (5 O) 2.48 -0.28 -0.03", "Zn 71 (4 O, was 5 O) 2.67 0.10 -0.18", "O 131 (In2GaZn) 2.78 -0.09 0.00", "O 89 (Ga2Zn, was InGa2Zn) 2.89 0.01 -0.02", "O 101 (In2Zn2) 2.98 -0.06 -0.24", "O 127 (In3Zn) 3.04 -0.40 0.15", "In 4 (6 O) 3.04 -0.12 -0.06", "In 9 (5 O) 3.12 -0.16 -0.05", "O 107 (InGaZn2) 3.12 0.87 0.04", "O 75 (In3Zn) 3.24 -0.09 -0.24", "O 147 (In2Ga) 3.51 -0.32 -0.04", "Zn 63 (5 O) 3.66 0.05 -0.04", "O 157 (In2Ga2) 3.68 -0.13 -0.03", "O 87 (In2Ga) 3.70 -0.36 0.01", "O 114 (In2Ga) 3.72 -0.30 0.00", "O 118 (In2GaZn, was In2Ga) 3.83 0.46 0.76"]}, "initial-state_shifts_in_r²SCAN_of_the_cell's_95_O_other_than_a_hydroxyl's": {"mean_change_from_the_perfect_film_of_the_12_within_4_Å_eV": 0.0, "greatest_eV": {"here": 1.09, "at_the_same_sites_in_the_perfect_film": 0.83}, "number_over_+0.8_eV": {"here": 3, "at_the_same_sites_in_the_perfect_film": 1}}, "rough_addition_to_the_shifts_beside_the_defect_if_it_were_alone,_with_no_background_or_free_carriers,_as_a_point_charge_in_the_film's_calculated_static_permittivity_eV": 0.2, "mean_seconds_for_one_hole_on_16_vCPUs,_with_the_last_two_starting_from_r²SCAN's_orbitals": {"the start in PBEsol": 206, "r²SCAN": 306, "LAK": 398, "HSE06": 2183}, "run_times": ["r²SCAN ground state, with core levels and field gradients, in VASP, 2 runs (168 to 169 atoms): 508 to 729 s each on 16 vCPUs (AMD EPYC, Intel Xeon).", "single points with a core hole in r²SCAN, then LAK, then HSE06, in VASP, 2 runs (169 atoms): 2,375 to 3,810 s each on 16 vCPUs (Intel Xeon).", "LAK ground state, with core levels and field gradients, in VASP (169 atoms): 555 s on 16 vCPUs (AMD EPYC).", "HSE06 ground state, with core levels and field gradients, in VASP (169 atoms): 3,907 s on 16 vCPUs (AMD EPYC)."]}